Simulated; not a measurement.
{"formula": "BaRh(PO4)2", "space_group": "C2/m", "property": "lattice thermal conductivity", "of": {"temperature_K": 300}, "method": {"name": "the phonons' Boltzmann equation with three-phonon, four-phonon and isotope scattering but none by electrons or spins, and wave-like tunnelling between branches, on forces from r²SCAN", "program": "The DFT code, phono3py 4.13 and FourPhonon 1.3, with our own scripts for the force constants", "known_error": "In our test on six metals, against the lattice's part in published calculations that have the electrons' scattering, three came within 15% and three were about 2 to 4 times too high, and four carbides and nitrides that we checked for their high values were 4 to 9 times too high."}, "notes": ["The crystal is taken as perfectly ordered, and any mixing of its elements on one kind of site, as in a solid solution, would usually lower the conductivity, and greatly if their masses differ widely.", "The conductivity is a mean over directions, for the perfect lattice as it is at 0 K, whether or not that survives to this temperature.", "The force constants were fitted to the forces in 118 randomly displaced supercells, without the long-range forces of Born charges, which need a gap.", "The forces are those of the ferromagnetic state that was calculated, at 0 K. Heat that the spins carry is left out, and so is their scattering of phonons. That scattering would lower the lattice's part, above all where the spins are disordered.", "In r²SCAN the crystal has no gap, or one of under 0.1 eV. Heat that electrons carry, which is most of a good metal's, is left out, and so is their scattering of phonons. In our test, InAs, InSb and black phosphorus, whose calculated gaps are under 0.1 eV, came within 13% of their measured conductivities. Cu, TiC and θ-TaN came within 15% of the lattice's part in published calculations that have that scattering, but W was 4 times as high. Al was about 2 to 3.5 times as high as published even without it. TiN, HfN, TaC and NbC, which were checked for their high values, were 4 to 9 times as high as published lattice parts.", "The strongest bonds set the cubic forces' share, which says little of a loosely held atom.", "The carriers' medians are weighted by the heat that each mode carries, and that of the free path needn't be the product of the other two. These medians follow whichever modes still carry the heat, so more scattering can raise them.", "The carriers' speed along a direction is only its part that way, and the figures that name no direction are of the mean.", "Branches are counted from the lowest at each wavevector.", "The phonons' mesh has 630 wavevectors, and a listed mode's share of the heat is that of all its equivalent wavevectors together. The modes nearest Γ also stand for the longer waves that the mesh misses, so their shares, and those of the lowest frequencies, depend on the mesh. The four-phonon rates are sampled at random, so the lifetime and share of a mode that is scattered mostly that way can be far off.", "Tunnelling between branches is in the conductivity, and is left out of the shares of the heat and of the medians.", "An element's sites are numbered in the order in which the structure lists them.", "The heat capacity and the diffusivity too are the vibrations' alone.", "The supercells' electrons are smeared by 0.2 eV, which weakens any anomaly that comes from the Fermi surface.", "Wavevectors q are in the reciprocal axes of the conventional cell.", "The remaining notes are on the crystal's structure and ground state.", "Without a U, r²SCAN can turn an insulating oxide or halide with moments into a metal.", "r²SCAN can give a metal moments that are too large, or that the real one lacks, and can choose the wrong order."], "caution": "The crystal's structure or ground state is in some doubt; see the notes after the results.", "structure": {"cell": {"a": 8.052, "b": 5.207, "c": 7.771, "beta": 95.46}, "sites": [["Ba", "2a", 0, 0, 0], ["Rh", "2c", 0, 0, 0.5], ["P", "4i", 0.3729, 0, 0.699], ["O", "4i", 0.2424, 0, 0.5419], ["O", "4i", 0.3135, 0, 0.8779], ["O", "8j", 0.0149, 0.258, 0.3136]], "relaxed_in": "r²SCAN", "starting_structure": "a calculated one from the Alexandria database"}, "values": {"conductivity_W_per_m_K": 2.5, "conductivity_by_axis_W_per_m_K": {"a": 2.5, "b": 3.6, "c": 1.6}, "principal_conductivities_W_per_m_K": [1.6, 2.5, 3.6], "isotopically_pure_conductivity_W_per_m_K": 2.6, "conductivity_in_100_nm_grains_W_per_m_K": 2.1, "conductivity_by_axis_within_one_100_nm_grain_W_per_m_K": {"a": 2.0, "b": 3.2, "c": 1.2}, "frequency_below_which_heat_is_carried_in_100_nm_grains_cm-1": {"50%": 106, "90%": 391}, "percent_of_heat_by_the_lowest_three_branches_in_100_nm_grains": 41, "lattice_thermal_diffusivity_mm2_per_s": 1.2, "isochoric_heat_capacity_MJ_per_m3_K": 2.06, "heat_carriers": {"median_free_path_nm": 4.3, "median_speed_km_per_s": 2.5, "median_lifetime_ps": 1.9, "percent_of_heat_capacity_that_carries_half_the_heat": 3.8}, "heat_carriers_along_the_best_direction": {"median_speed_km_per_s": 2.2, "median_lifetime_ps": 1.3, "percent_of_heat_capacity_that_carries_half_the_heat": 4.0}, "heat_carriers_along_the_worst_direction": {"median_speed_km_per_s": 1.8, "median_lifetime_ps": 5.6, "percent_of_heat_capacity_that_carries_half_the_heat": 0.33}, "frequency_below_which_heat_is_carried_cm-1": {"50%": 83, "90%": 359}, "percent_of_heat_by_frequency_cm-1": {"0 to 50": 35, "50 to 100": 21, "100 to 150": 12, "150 to 200": 6, "200 to 250": 7, "250 to 300": 5, "300 to 350": 3, "350 to 400": 3, "400 to 450": 3, "over 450": 5}, "percent_of_heat_by_branch": {"1": 10, "2": 22, "3": 18, "4": 6, "5": 7, "6": 3, "7 to 36": 33}, "modes_that_carry_the_most_heat": [{"branch": 3, "at": "q = (0, 0, 1/7)", "equivalent_wavevectors": 2, "frequency_cm-1": 33, "speed_km_per_s": 5.4, "lifetime_ps": 31, "percent_of_heat": 4.7}, {"branch": 2, "at": "q = (1/5, 0, 0)", "equivalent_wavevectors": 2, "frequency_cm-1": 25, "speed_km_per_s": 2.9, "lifetime_ps": 63, "percent_of_heat": 4.0}, {"branch": 3, "at": "q = (0, 1/9, 0)", "equivalent_wavevectors": 2, "frequency_cm-1": 46, "speed_km_per_s": 5.5, "lifetime_ps": 17, "percent_of_heat": 3.3}, {"branch": 2, "at": "q = (0, 1/9, 1/7)", "equivalent_wavevectors": 4, "frequency_cm-1": 29, "speed_km_per_s": 2.9, "lifetime_ps": 29, "percent_of_heat": 2.6}, {"branch": 3, "at": "q = (1/5, 0, 0)", "equivalent_wavevectors": 2, "frequency_cm-1": 39, "speed_km_per_s": 4.7, "lifetime_ps": 12, "percent_of_heat": 2.1}, {"branch": 3, "at": "q = (1/5, 1/9, 0)", "equivalent_wavevectors": 4, "frequency_cm-1": 56, "speed_km_per_s": 4.0, "lifetime_ps": 6.9, "percent_of_heat": 1.3}, {"branch": 1, "at": "q = (0, 1/9, 1/7)", "equivalent_wavevectors": 4, "frequency_cm-1": 28, "speed_km_per_s": 2.8, "lifetime_ps": 15, "percent_of_heat": 1.2}, {"branch": 2, "at": "q = (0, 1/9, 0)", "equivalent_wavevectors": 2, "frequency_cm-1": 24, "speed_km_per_s": 3.3, "lifetime_ps": 15, "percent_of_heat": 1.0}], "heat_capacity_weighted_anharmonic_linewidth_percent_of_frequency": 2.7, "cubic_forces_at_classical_thermal_displacements_percent_of_harmonic": 14, "four_phonon_percent_of_heat_carrying_phonons_scattering": 21, "tunnelling_percent_of_conductivity": 9}, "ground_state": {"method": "r²SCAN", "program": "dft", "energy_above_hull_meV_per_atom": 18, "magnetic_order": "ferromagnetic", "kind_of_order_is_decided_in_this_method": false}, "notes_on_the_results": {"notes": ["The direction of the lowest principal value lies 12° from the normal to a and b.", "The conductivity would be 34% higher without four-phonon scattering, and 1% lower in the relaxation-time approximation.", "Our own correction for the longest sound waves, which phono3py's mesh samples poorly, gives 11% of the conductivity.", "The grains' walls are taken to scatter every phonon. The conductivity in grains includes 0.24 W/(m K) of tunnelling, which was calculated again with the walls' scattering added to the modes' widths. The values by axis within one grain include tunnelling.", "Tunnelling isn't calculated again for the mean values without four-phonon scattering and with one isotope of each element, but is held at 0.24 W/(m K).", "By the fitted force constants, the lowest optical mode at Γ is 71 cm⁻¹, moving the atoms mostly along a, with 67% of its kinetic energy on Ba, 15% on Rh and 12% on O; and the lowest mode of the waves that double the cell, at q = (1, 0, 1/2), is 24 cm⁻¹, moving the atoms mostly along b, with 73% of its kinetic energy on Ba and 26% on O (21% on O3). Under 40 cm⁻¹ the fit can be off by tens of cm⁻¹, and can hide a weak instability. A mode can be low because its atoms are heavy, so these shares needn't show which atom is held most loosely.", "A separate calculation of its harmonic spectrum, by frozen waves, found no imaginary mode at its own wavevectors.", "The remaining notes are on the crystal's structure and ground state.", "The magnetic order is undecided, since the lowest states are too close to rank with confidence.", "The ground state's Fermi level lies about 0.5 eV below a gap of about 1.5 eV, with 1 hole between them for every 12 atoms.", "The ground state leaves out spin–orbit coupling, which is strong on Rh, and can change or remove the moments, and with them the order and any gap."]}, "run_times": {"this_property": ["Drawing of randomly displaced supercells: 2 s on 4 vCPUs (AMD EPYC).", "r²SCAN single point, 122 runs (spin-polarised): from 16 s (36 atoms, 25 k-points) to 79 s (60 atoms, 48 k-points) on 16 vCPUs (AMD EPYC), summing to 79 min.", "phono3py and FourPhonon, phonon Boltzmann transport with three-phonon scattering and randomly sampled four-phonon processes, after a fit of force constants to given forces (12 atoms, 630 three-phonon q-points): 6.9 min on 16 vCPUs (AMD EPYC).", "Together these used 23 vCPU-hours."]}}